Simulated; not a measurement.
{"formula": "ZnS", "space_group": "P3m1", "property": "orbital make-up of the electronic states", "method": {"name": "r²SCAN, with Löwdin's projections of the states", "program": "our DFT code", "known_error": "In our tests on 61 crystals, our DFT code and VASP agreed within 0.05 eV on a centre and 1 point on a share nine times in ten, but another choice of orbitals often changes a share by 10 to 60% of itself, and typically moves a centre by 0.1 eV, or by 0.3 for an early metal's d and 0.7 for a metal's p."}, "notes": ["Our DFT code projects the states on free atoms' orbitals, made orthogonal by Löwdin's method, and our own script averages over energy, so counts and shares are approximate.", "A shell's centre is the mean energy of the middle 80% of its filled states, over all its element's atoms, and its marks are the means around their 10% and 90% points. Its count includes its share of the bonds, so a formally empty shell has one too.", "In our tests against measurement (in arXiv:1505.05245 and arXiv:2007.11150), r²SCAN put the d states of Zn and Cd 1.6 to 3.2 eV too high.", "Energies are from the valence-band top, and states are counted down to −17 eV. A shell may have gaps between its marks, so its centre is a mean and needn't be a level. Weight in a distant band can pull a mark far out, and the centre too.", "The shares of the highest filled and the lowest empty state are means over any states that are degenerate with them. Those within 0.3 eV can differ, since a flatter band nearby can outweigh that state.", "The remaining notes are on the crystal's structure and ground state.", "The gap in r²SCAN is typically 20 to 30% too narrow, by our tests."], "caution": "Some of these results are doubtful; see the notes after them.", "structure": {"cell": {"a": 3.81, "c": 87.153}, "sites": [["Zn", "1a", 0, 0, 0], ["Zn", "1a", 0, 0, 0.0715], ["Zn", "1a", 0, 0, 0.1786], ["Zn", "1a", 0, 0, 0.2501], ["Zn", "1a", 0, 0, 0.3572], ["Zn", "1a", 0, 0, 0.4643], ["Zn", "1a", 0, 0, 0.5714], ["Zn", "1a", 0, 0, 0.6786], ["Zn", "1a", 0, 0, 0.7858], ["Zn", "1a", 0, 0, 0.8929], ["Zn", "1b", "1/3", "2/3", 0.0358], ["Zn", "1b", "1/3", "2/3", 0.1429], ["Zn", "1b", "1/3", "2/3", 0.2858], ["Zn", "1b", "1/3", "2/3", 0.3929], ["Zn", "1b", "1/3", "2/3", 0.5], ["Zn", "1b", "1/3", "2/3", 0.6071], ["Zn", "1b", "1/3", "2/3", 0.75], ["Zn", "1b", "1/3", "2/3", 0.8215], ["Zn", "1b", "1/3", "2/3", 0.9286], ["Zn", "1c", "2/3", "1/3", 0.1072], ["Zn", "1c", "2/3", "1/3", 0.2144], ["Zn", "1c", "2/3", "1/3", 0.3215], ["Zn", "1c", "2/3", "1/3", 0.4286], ["Zn", "1c", "2/3", "1/3", 0.5357], ["Zn", "1c", "2/3", "1/3", 0.6428], ["Zn", "1c", "2/3", "1/3", 0.7143], ["Zn", "1c", "2/3", "1/3", 0.8572], ["Zn", "1c", "2/3", "1/3", 0.9643], ["S", "1a", 0, 0, 0.0447], ["S", "1a", 0, 0, 0.1518], ["S", "1a", 0, 0, 0.2233], ["S", "1a", 0, 0, 0.3304], ["S", "1a", 0, 0, 0.4375], ["S", "1a", 0, 0, 0.5446], ["S", "1a", 0, 0, 0.6518], ["S", "1a", 0, 0, 0.7589], ["S", "1a", 0, 0, 0.8661], ["S", "1a", 0, 0, 0.9732], ["S", "1b", "1/3", "2/3", 0.0089], ["S", "1b", "1/3", "2/3", 0.1161], ["S", "1b", "1/3", "2/3", 0.259], ["S", "1b", "1/3", "2/3", 0.3661], ["S", "1b", "1/3", "2/3", 0.4732], ["S", "1b", "1/3", "2/3", 0.5803], ["S", "1b", "1/3", "2/3", 0.7232], ["S", "1b", "1/3", "2/3", 0.7947], ["S", "1b", "1/3", "2/3", 0.9018], ["S", "1c", "2/3", "1/3", 0.0804], ["S", "1c", "2/3", "1/3", 0.1875], ["S", "1c", "2/3", "1/3", 0.2947], ["S", "1c", "2/3", "1/3", 0.4018], ["S", "1c", "2/3", "1/3", 0.5089], ["S", "1c", "2/3", "1/3", 0.616], ["S", "1c", "2/3", "1/3", 0.6876], ["S", "1c", "2/3", "1/3", 0.8304], ["S", "1c", "2/3", "1/3", 0.9375]], "relaxed_in": "r²SCAN", "starting_structure": "a calculated one from the Materials Project"}, "values": {"filled_shells": {"Zn 3d": {"electrons_per_atom": 10.0, "centre_eV": -6.13, "lower_mark_eV": -6.5, "upper_mark_eV": -5.2}, "S 3p": {"electrons_per_atom": 5.2, "centre_eV": -2.62, "lower_mark_eV": -5.8, "upper_mark_eV": -0.8}}, "shares_within_0.3_eV_of_the_valence_band_top_percent": {"S 3p": 88, "Zn 3d": 10, "the rest": 2}, "shares_within_0.3_eV_of_the_conduction_band_bottom_percent": {"S 3p": 5, "the rest": 95}, "shares_of_the_highest_filled_state_percent": {"S 3p": 89, "Zn 3d": 10, "the rest": 1}, "shares_of_the_lowest_empty_state_percent": {"the rest": 100}}, "ground_state": {"method": "r²SCAN", "program": "our DFT code", "energy_above_hull_meV_per_atom": 0, "magnetic_order": "none"}, "notes_on_the_results": {"notes": ["The rest of the states lies in shells that aren't named, such as most elements' outer s, or in no orbital, as between the atoms. At the conduction-band bottom it is so large that the named shells are a poor description. Most metals' empty p shells aren't projected on, so their neighbours' counts and shares take in part of that weight."]}, "run_times": {"this_property": ["Our DFT code, r²SCAN single point with density of states (56 atoms, 192 k-points, 867-point k-mesh for the density of states): 30 min on 16 vCPUs (Intel Xeon)."]}}